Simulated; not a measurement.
{"formula": "La8PTe4S3", "space_group": "R-3m", "property": "vacancy", "of": {"defect": "P vacancy", "charge": 0}, "method": {"name": "r²SCAN+rVV10 supercell, relaxed in a fixed cell", "program": "dft", "known_error": "In 25 pure metals the vacancy's energy was 0.3 eV from the measured one on average and up to 1.1 eV off; no alloy or metallic compound was checked, and of magnetic compounds only two oxides, whose O vacancies were 0.3 and 0.9 eV too high."}, "notes": ["It is in a supercell of 64 atoms that repeats every 12.4 Å.", "Its cell was run without spin, so no moment was looked for.", "In the compound the chemical potential of P is at most its element's, and wherever it is lower, the vacancy costs less by as much.", "The values leave out spin–orbit coupling."], "structure": {"cell": {"a": 8.639, "c": 21.993}, "sites": [["La", "6c", 0, 0, 0.2628], ["La", "18h", 0.1657, 0.8343, 0.0707], ["P", "3a", 0, 0, 0], ["Te", "3b", 0, 0, 0.5], ["Te", "9d", 0.5, 0, 0.5], ["S", "9e", 0.5, 0, 0]], "relaxed_in": "r²SCAN+rVV10", "starting_structure": "a calculated one from the Alexandria database"}, "values": {"formation_energy_with_its_atom_put_in_its_element_eV": 4.77, "the_same_with_no_atom_moved_eV": 4.83, "element_as": "black P (space group Cmce; measured enthalpies usually start from red P or else from white P, which lies higher)", "change_of_net_moment_muB": null}, "ground_state": {"method": "r²SCAN+rVV10", "program": "dft", "energy_above_hull_meV_per_atom": 0, "magnetic_order": "none"}, "notes_on_the_results": {"notes": ["Relaxing moves the nearest atoms: 6 La by 0.05 Å outwards.", "A learned potential (PET-OMat) gave DFT its first guess, and found no other low minimum by pushing the atoms around this vacancy."]}, "run_times": {"this_property": ["The learned potential PET-OMat, relaxations of a supercell with a vacancy (63 atoms, 1 defect position): 30 s on 16 vCPUs (AMD EPYC).", "r²SCAN+rVV10 relaxation in a fixed cell, 2 runs (3×3×3 k-mesh): 47 s (63 atoms, 5 steps) and 53 s (64 atoms, 4 steps) on 16 vCPUs (AMD EPYC).", "r²SCAN+rVV10 single point, 4 runs: from 9 s (16 atoms, 108 k-points) to 83 s (63 atoms, 108 k-points) on 16 vCPUs, summing to 2.4 min.", "Together these used 73 vCPU-minutes.", "Its runs, timed or not, include those on the perfect crystal, but not any shared ones behind its element's energy."]}}